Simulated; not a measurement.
{"formula": "BaZrS3", "space_group": "Pnma", "property": "relaxed structure and ground state", "method": {"name": "PBEsol", "program": "dft", "in_general": "The crystal is relaxed with density functional theory in a plane-wave PAW code, using PBEsol, a GGA functional, with spin. DFT starts from a learned potential's guess (PET-MAD or PET-OMat) where that lies near the starting structure, and from the starting structure too where the guess goes far. A few collinear magnetic orders are tried wherever a moment survives, and the relaxation keeps the starting symmetry unless such an order lowers it. All this is at 0 K, for perfectly ordered crystals, without zero-point energy, spin–orbit coupling, a Hubbard U or long-range dispersion forces."}, "structure": {"cell": {"a": 7.072, "b": 9.911, "c": 6.923}, "sites": [["Ba", "4c", 0.0542, 0.25, 0.4877], ["Zr", "4a", 0, 0, 0], ["S", "4c", 0.4943, 0.25, 0.5654], ["S", "8d", 0.2081, 0.5343, 0.7076]], "relaxed_in": "PBEsol", "starting_structure": "a calculated one from the Materials Project", "before_relaxation": {"space_group": "Pnma", "cell": {"a": 7.134, "b": 10.042, "c": 7.064}, "sites": [["Ba", "4c", 0.043, 0.25, 0.4912], ["Zr", "4a", 0, 0, 0], ["S", "4c", 0.4942, 0.25, 0.5609], ["S", "8d", 0.2133, 0.5318, 0.7134]]}}, "values": {"volume_Å3_per_atom": 24.26, "density_g_per_cm3": 4.44, "formation_energy_eV_per_atom": -1.901, "band_gap_eV": 0.92, "least_direct_gap_eV": 0.92, "magnetic_order": "none"}, "notes_on_the_results": {"notes": ["Relaxed BaZrS₃: space group Pnma, 20 atoms in the primitive cell, 24.26 Å³ per atom, 4.44 g/cm³", "Neighbours: Ba has 10 S (8 at 3.12 to 3.38 and 2 at 3.85 to 4.00 Å) and 2 Zr at 4.01 Å [2 more S at 4.29 Å]. Zr has 6 S (2 at 2.52, 2 at 2.53 and 2 at 2.54 Å) [ZrS₆ octahedron]. S1 has 2 Zr at 2.52 Å (159° apart) and 4 Ba (2 at 3.12 to 3.16 and 2 at 3.85 to 4.00 Å). S2 has 2 Zr at 2.53 and 2.54 Å (155° apart) and 3 Ba (1 at 3.14, 1 at 3.34 and 1 at 3.38 Å).", "Formation energy: −1.901 eV per atom, from bcc Ba (space group Im-3m), hcp Zr (space group P6_3/mmc) and orthorhombic S₈ (space group Fddd).", "Magnetism: no moments survive from a start with parallel spins.", "Band gap (PBEsol): 0.92 eV, direct, at Γ."]}, "run_times": {"this_calculation": ["PBEsol single point, 3 runs (20 atoms): from 27 s (90 k-points) to 54 s (128 k-points) on 4 vCPUs (Intel Xeon), summing to 1.8 min.", "PBEsol relaxation (20 atoms, 36 k-points, 5 steps): 7 s on 16 vCPUs (AMD EPYC).", "PBEsol single point with band energies, 2 runs (20 atoms, 72 k-points): 12 s (bands at 26 k-points) and 31 s (bands at 72 k-points) on 16 vCPUs (Intel Xeon).", "Together these used 21 vCPU-minutes."]}}